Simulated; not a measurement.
{"formula": "La2PdCu3Ge4", "space_group": "P-4m2", "property": "optical response and colour of a metal", "method": {"name": "r²SCAN", "program": "dft", "known_error": "In our tests on 21 metals, its reflectance near 633 nm missed the measured one by 4 percentage points in the median, but by 19 to 28 in copper, TiN and AuAl₂, and in an earlier test by 38 in VN."}, "notes": ["The spectrum is that of independent particles, without local fields or spin–orbit coupling. The free electrons' damping isn't calculated, but taken as 0.1 eV. The transitions between bands are smeared by 0.1 eV, and their lifetimes, which would smooth peaks and dips, are left out.", "A reflectance is a flat surface's at normal incidence, and the colour is that of its mirror reflection in daylight. They and ε are means over polarisations. The film is free-standing and has that mean ε, and the sunlight is AM1.5G. The sphere is far smaller than the wavelength, and a value for a range is a mean over photon energy.", "r²SCAN puts the filled d bands of Cu too high, so any transitions from them begin too low, in a true metal by some tenths of an eV. r²SCAN misplaces the f levels of La, so the transitions from or to them are unreliable.", "The lowest plasmon is taken as the first energy at which ε₁ rises through zero with an ε₂ under 2, or under 5 if that zero is sharp. The strongest peak of energy loss can lie far higher. Over 8 eV ε₁ often grazes zero, so the plasmon can be many eV wide, and another zero could have counted. Its energy hasn't been tested against measurement."], "values": {"unscreened_plasma_energy_of_free_electrons_eV": 4.29, "least_unscreened_plasma_energy_over_polarisations_eV": 3.49, "polarisation_of_plasmon_and_onset": "across c", "lowest_plasmon_eV": 14.46, "interband_onset_eV": null, "reflectance_percent": {"450 nm": 49, "550 nm": 52, "633 nm": 49, "650 nm": 49}, "permittivity_at_633_nm": {"ε1": 0.53, "ε2": 17}, "interband_ε2": {"0.5 eV": 77, "0.75 eV": 37, "1 eV": 29, "1.25 eV": 20, "1.5 eV": 18, "2 eV": 17, "3 eV": 11, "5 eV": 7.5}, "colour_CIELAB": {"L*": 77, "a*": -3, "b*": 3, "C*": 4}, "sunlight_absorbed_by_an_opaque_piece_percent": 41, "daylight_through_a_10_nm_film_percent": 27, "width_of_hyperbolic_range_eV": 0.0, "absorption_of_a_small_sphere_in_water_um2_per_um3": {"400 to 700 nm": 18, "700 to 1350 nm": 7.0}, "mean_interband_ε2_from_800_to_2500_nm": 32}, "structure": {"cell": {"a": 4.298, "c": 10.006}, "sites": [["La", "2g", 0, 0.5, 0.2519], ["Pd", "1a", 0, 0, 0], ["Cu", "1b", 0.5, 0.5, 0], ["Cu", "2g", 0, 0.5, 0.6243], ["Ge", "1c", 0.5, 0.5, 0.5], ["Ge", "1d", 0, 0, 0.5], ["Ge", "2g", 0, 0.5, 0.8685]], "relaxed_in": "r²SCAN", "starting_structure": "a calculated one from the Alexandria database"}, "ground_state": {"method": "r²SCAN", "program": "dft", "energy_above_hull_meV_per_atom": 36, "magnetic_order": "none"}, "notes_on_the_results": {"notes": ["The free electrons' plasma energy is 4.29 eV (4.6 across c and 3.5 along c). The plasmon is given for light polarised across c, where the crystal conducts best. With the transitions between bands, the lowest plasmon lies at 14.46 eV, where that polarisation's ε₁ rises through zero and ε₂, with the free electrons' part, is 0.77.", "For light polarised across c, the ε₂ of the transitions between bands is already over 1 at 0.3 eV, the lowest energy that is looked at, so no onset is given. A clear window, in which it stays under 1 just above the plasmon, is looked for only where the plasmon lies under 5 eV.", "At 633 nm, by axis, ε is −0.36 + 19i across c and 2.3 + 12i along c. Depending on the polarisation, it reflects 53% across c and 41% along c, a contrast of 12 points.", "The absorption of a small sphere of it in water has no strong, clear peak between 0.5 and 5 eV, but rises to 65 μm² per μm³ by 5 eV. The sphere's plasmon needs ε₁ near −3.5 and a small ε₂.", "From 1.79 eV to 4.22 eV, ε₁ is negative for one polarisation and positive for another. But to count as hyperbolic it has to be larger in size than ε₂ in both, and no such range is 0.05 eV wide. Within that stretch it comes nearest at 2.21 eV, where ε is −3.5 + 18i across c and 2.5 + 13i along c."]}, "run_times": {"this_property": ["r²SCAN single point with independent-particle optics (10 atoms, 294 k-points, 147-point k-mesh for the optics, 162 bands, k·p interpolation between the k-points): 2.1 min on 4 vCPUs (AMD EPYC)."]}}